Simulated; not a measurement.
{"material": "amorphous SiO₂/largely crystalline HfO₂ with an oxide layer of 75% Al and 25% Ac", "family": "dipole layers between amorphous silica and largely crystalline hafnia", "design": {"dopant": "Ac", "codopant": "Al", "share": 75}, "added_cations_1e14_per_cm2": {"Ac": 1.81, "Al": 5.44}, "method": "Learned potentials made this structure. NEP89 quenched the two films, and PET-MAD relaxed them, and then, with every mass set to 25 u, melted the middle of the stack at 5000 K, held it at 3200 K for 4.5 ps, cooled it to 1400 K in 9 ps and then to 100 K, and relaxed it. r²SCAN at 500 eV (PAW, Γ point, dipole correction) then relaxed it for up to 12 steps, towards 0.12 eV/Å. Atoms tagged 0 stayed where the potentials put them, and those tagged 2 moved as one body. The undoped stacks' and crystalline oxides' values were calculated beforehand in the DFT code, with the same PAW files. A threshold shift is the vacuum step of a blank, which is the same stack with a layer of HfO₂, less this stack's.", "check_against_measurements": "This method missed its check: for six elements, differences between mean shifts were 0.32 V off, where 0.25 was allowed and predicting no change gives 0.44. That supports a large change's direction, and not its size. The other quantities are unchecked. No measured shift was compared for Ac. Measured with Al alone, in other stacks: +40 mV for each 10¹⁴/cm² (Suarez-Segovia et al., IEEE Electron Device Letters), and +0.12 V for 0.56 nm of its oxide (Zheng et al., IEEE Transactions on Electron Devices, 2022).", "limits": "There is no silicon channel, gate metal or fixed charge, and the layer was put at the interface by hand. The potentials have no explicit long-range electrostatics. PET-MAD's energies favour large dipoles more than r²SCAN's do, so it probably exaggerates differences between layers. The slab's free faces can set its gap. The melt's height is fixed by an assumed volume for each oxide, which the added thickness mostly repeats.", "note": "This is one small glass. Its step scatters from glass to glass by 0.6 to 1.2 V, depending on the layer, so only the mean of many is a prediction. A state's shares are as the DFT code divides it among the atoms, and another division would give other shares.", "zero_of_the_shifts": "The blank only adds HfO₂ to HfO₂, which should shift nothing, yet its vacuum step lies 0.26 ± 0.05 V from that of the stack with no layer, for an unknown cause. So the zero of these shifts is unsure by about that much, and those from the blank were mostly more negative than the measured ones. This layer's mean shift is negative from the blank and positive from the stack with no layer, so the calculation doesn't show which way it moves a threshold.", "threshold_shift_of_all_cells_V": {"mean": -0.082, "standard_error": 0.082, "cells": 128, "mean_from_the_stack_with_no_layer": 0.183}, "r2SCAN": {"vacuum_step_hafnia_less_silica_eV": -0.667, "slab_gap_eV": 3.832, "highest_filled_state_shares": {"O": 0.95, "Si": 0.0, "Hf": 0.05, "Al": 0.0, "Ac": 0.0}, "lowest_empty_state_shares": {"O": 0.51, "Si": 0.04, "Hf": 0.41, "Al": 0.04, "Ac": 0.01}, "threshold_shift_V": -0.926, "largest_force_left_eV_per_angstrom": 0.077, "dopants": {"Ac": {"effective_coordination_number": 7.25, "oxygen_bond_angstrom": 2.641, "share_of_its_oxygens_on_Si": 0.2, "share_of_its_oxygens_on_Hf": 0.8}, "Al": {"effective_coordination_number": 4.43, "oxygen_bond_angstrom": 1.817, "share_of_its_oxygens_on_Si": 0.4, "share_of_its_oxygens_on_Hf": 0.65}}, "Si_O_Si_bridges": 41, "oxygens_on_one_Si": 14, "O_O_bonds": 0}, "structure_from_the_learned_potentials": {"cell_angstrom": [10.5, 10.5, 29.0], "elements": "O O O Si O Si O Si O O O Si Si O Si O Si O O Si O O O Si Si O O O Si Si O Si O Si O Si O Si O Si O O Si O Si O O O O Si O O O O O O O O O O Si O Si O Si O O O O O Si O O O O O Hf O Hf Hf Hf Hf O O O O Hf O O Hf O O Hf O O Hf O O Hf O O O Hf O O O O Hf O Hf Hf O O O Hf O Hf O Hf O Hf O O Hf O O O O O O O O O O Hf Hf O Hf O Hf O O Hf O O Al O O Al Ac Al O Al O O Al O O O Al O O O Ac", "tags": "00010110010111000001011011011100011010101001101101001010110000110101000111112111221121212222221222112111212122122211121211122221211211212212211211111111111111111111", "positions_angstrom": [[5.747, 2.725, 7.754], [1.735, 3.892, 5.785], [0.318, 4.396, 7.932], [6.241, 3.098, 9.295], [6.294, 5.914, 7.614], [4.8, 4.181, 11.686], [1.529, 3.952, 10.233], [0.259, 4.372, 6.304], [9.318, 0.576, 5.523], [8.927, 3.325, 11.894], [5.131, 6.697, 5.518], [9.739, 9.672, 10.885], [0.615, 5.018, 9.371], [1.984, 2.789, 12.696], [8.843, 1.992, 6.184], [10.344, 5.91, 5.901], [7.461, 5.685, 8.716], [9.013, 8.357, 6.163], [1.593, 8.544, 7.887], [6.917, 8.107, 10.636], [6.5, 4.325, 5.563], [5.653, 8.866, 9.955], [10.098, 9.857, 12.437], [5.953, 2.95, 6.165], [1.553, 8.023, 9.407], [6.048, 5.016, 12.35], [3.918, 0.04, 8.75], [9.75, 5.231, 10.239], [9.54, 4.807, 11.796], [4.248, 8.947, 9.115], [9.634, 3.344, 5.694], [9.035, 6.769, 6.365], [1.346, 0.962, 8.556], [1.862, 4.154, 11.806], [1.215, 9.454, 14.977], [6.416, 5.857, 5.984], [0.338, 8.654, 10.243], [2.049, 9.017, 6.405], [8.242, 9.026, 10.676], [10.226, 0.905, 8.587], [7.135, 6.634, 9.986], [4.352, 7.884, 7.857], [3.193, 3.701, 6.513], [1.42, 6.412, 9.342], [7.008, 6.241, 12.916], [0.735, 9.336, 5.547], [3.006, 8.424, 10.044], [5.055, 3.963, 10.094], [9.304, 1.963, 7.753], [3.496, 7.443, 16.141], [8.743, 6.346, 7.938], [9.842, 10.011, 7.86], [0.566, 4.926, 12.441], [4.4, 3.028, 5.6], [8.545, 5.855, 12.533], [3.531, 5.275, 6.994], [6.719, 2.055, 10.444], [3.341, 4.846, 11.936], [7.236, 1.981, 5.848], [2.794, 10.474, 6.512], [9.833, 9.723, 6.26], [7.792, 6.409, 5.41], [2.719, 1.244, 17.816], [4.618, 0.625, 14.279], [3.943, 6.858, 6.62], [9.781, 0.639, 10.135], [7.516, 4.09, 9.033], [0.925, 5.208, 18.048], [2.828, 7.73, 5.807], [3.059, 2.506, 7.635], [2.815, 0.906, 7.865], [6.595, 7.699, 12.219], [7.887, 6.807, 17.829], [8.564, 0.167, 18.659], [4.005, 2.355, 17.824], [9.693, 5.26, 19.717], [0.493, 5.608, 23.16], [6.642, 1.052, 15.967], [0.6, 3.425, 19.127], [8.527, 8.85, 17.939], [2.244, 8.272, 22.055], [7.492, 5.608, 23.16], [3.586, 5.234, 18.359], [7.684, 0.742, 13.407], [7.493, 6.861, 21.576], [5.693, 3.765, 16.387], [9.242, 8.272, 22.058], [6.578, 9.13, 17.147], [7.49, 4.137, 21.772], [5.739, 3.021, 22.062], [0.491, 9.387, 21.772], [9.241, 4.46, 23.587], [7.494, 0.356, 23.166], [7.49, 1.61, 21.584], [10.308, 6.609, 15.628], [0.492, 0.355, 23.166], [5.747, 9.709, 23.587], [2.242, 4.458, 23.589], [4.87, 2.029, 15.913], [5.898, 0.709, 19.088], [7.495, 9.389, 21.769], [4.24, 7.762, 17.579], [7.796, 5.935, 19.62], [7.378, 4.201, 18.468], [5.737, 1.653, 23.538], [6.946, 6.56, 14.485], [2.24, 6.901, 23.527], [0.355, 6.934, 19.376], [5.742, 6.903, 23.53], [3.991, 5.608, 23.158], [5.252, 4.174, 18.358], [3.989, 4.135, 21.77], [9.24, 9.707, 23.59], [9.244, 1.651, 23.538], [7.288, 2.359, 12.398], [9.086, 7.874, 19.894], [1.446, 5.573, 16.161], [2.24, 1.648, 23.54], [8.488, 1.651, 15.283], [5.74, 4.462, 23.584], [5.122, 9.533, 18.362], [5.461, 8.353, 19.847], [3.398, 5.935, 15.581], [2.24, 3.018, 22.065], [0.492, 6.86, 21.574], [3.992, 6.861, 21.574], [2.245, 9.706, 23.585], [5.53, 2.945, 19.935], [9.244, 6.901, 23.532], [8.739, 2.498, 17.051], [2.201, 7.658, 19.865], [0.492, 1.608, 21.583], [2.27, 3.081, 19.989], [10.48, 8.264, 17.849], [9.24, 3.02, 22.063], [4.013, 6.787, 19.463], [3.989, 1.609, 21.582], [5.745, 8.272, 22.055], [5.741, 5.716, 19.659], [3.994, 0.355, 23.165], [3.997, 9.388, 21.771], [9.358, 2.684, 19.884], [7.831, 1.94, 18.887], [0.492, 4.135, 21.772], [3.282, 0.33, 19.069], [0.251, 8.333, 16.045], [4.907, 2.731, 12.51], [0.017, 1.461, 14.453], [0.637, 10.476, 13.654], [8.238, 5.08, 16.107], [3.044, 10.051, 14.86], [2.367, 0.361, 13.341], [4.431, 1.547, 19.811], [0.625, 4.022, 15.285], [3.075, 2.564, 14.904], [3.53, 1.757, 13.305], [9.034, 9.194, 15.916], [3.279, 0.358, 16.526], [1.935, 7.641, 16.528], [1.316, 2.705, 14.455], [7.793, 3.208, 14.339], [4.05, 8.583, 15.101], [1.293, 1.948, 17.79], [6.695, 9.223, 14.703]]}, "structure_after_r2SCAN": {"cell_angstrom": [10.5, 10.5, 29.0], "elements": "O O O Si O Si O Si O O O Si Si O Si O Si O O Si O O O Si Si O O O Si Si O Si O Si O Si O Si O Si O O Si O Si O O O O Si O O O O O O O O O O Si O Si O Si O O O O O Si O O O O O Hf O Hf Hf Hf Hf O O O O Hf O O Hf O O Hf O O Hf O O Hf O O O Hf O O O O Hf O Hf Hf O O O Hf O Hf O Hf O Hf O O Hf O O O O O O O O O O Hf Hf O Hf O Hf O O Hf O O Al O O Al Ac Al O Al O O Al O O O Al O O O Ac", "tags": "00010110010111000001011011011100011010101001101101001010110000110101000111112111221121212222221222112111212122122211121211122221211211212212211211111111111111111111", "positions_angstrom": [[5.747, 2.725, 7.754], [1.735, 3.892, 5.785], [0.318, 4.396, 7.932], [6.221, 3.113, 9.291], [6.294, 5.914, 7.614], [4.715, 4.198, 11.614], [1.441, 3.949, 10.198], [0.259, 4.372, 6.304], [9.318, 0.576, 5.523], [8.903, 3.316, 11.854], [5.131, 6.697, 5.518], [9.684, 9.651, 10.813], [0.553, 5.037, 9.366], [1.849, 2.839, 12.616], [8.843, 1.992, 6.184], [10.344, 5.91, 5.901], [7.461, 5.685, 8.716], [9.013, 8.357, 6.163], [1.593, 8.544, 7.887], [6.889, 8.112, 10.566], [6.5, 4.325, 5.563], [5.624, 8.889, 9.928], [9.978, 9.776, 12.369], [5.953, 2.95, 6.165], [1.537, 8.017, 9.403], [5.949, 5.048, 12.26], [3.918, 0.04, 8.75], [9.67, 5.259, 10.197], [9.469, 4.811, 11.757], [4.224, 8.947, 9.107], [9.634, 3.344, 5.694], [9.035, 6.769, 6.365], [1.346, 0.962, 8.556], [1.779, 4.209, 11.756], [1.13, 9.556, 14.802], [6.416, 5.857, 5.984], [0.31, 8.657, 10.195], [2.049, 9.017, 6.405], [8.206, 9.021, 10.524], [10.226, 0.905, 8.587], [7.095, 6.632, 9.96], [4.352, 7.884, 7.857], [3.193, 3.701, 6.513], [1.384, 6.415, 9.339], [6.91, 6.244, 12.835], [0.735, 9.336, 5.547], [2.988, 8.418, 10.038], [5.01, 3.986, 10.027], [9.304, 1.963, 7.753], [3.308, 7.448, 15.837], [8.743, 6.346, 7.938], [9.842, 10.011, 7.86], [0.501, 5.023, 12.368], [4.4, 3.028, 5.6], [8.449, 5.834, 12.494], [3.531, 5.275, 6.994], [6.66, 2.044, 10.404], [3.261, 4.888, 11.843], [7.236, 1.981, 5.848], [2.794, 10.474, 6.512], [9.833, 9.723, 6.26], [7.792, 6.409, 5.41], [2.564, 1.234, 17.536], [4.478, 0.633, 14.053], [3.943, 6.858, 6.62], [9.769, 0.642, 10.121], [7.516, 4.09, 9.033], [0.704, 5.288, 17.695], [2.828, 7.73, 5.807], [3.059, 2.506, 7.635], [2.815, 0.906, 7.865], [6.554, 7.719, 12.137], [7.767, 6.823, 17.552], [8.32, 0.141, 18.583], [3.857, 2.342, 17.594], [9.52, 5.281, 19.413], [0.316, 5.65, 22.83], [6.457, 0.991, 15.828], [0.374, 3.452, 18.729], [8.341, 8.9, 17.716], [2.067, 8.314, 21.726], [7.315, 5.65, 22.83], [3.404, 5.236, 18.064], [7.596, 0.601, 13.24], [7.316, 6.902, 21.247], [5.524, 3.783, 16.122], [9.065, 8.313, 21.728], [6.429, 9.098, 16.9], [7.313, 4.178, 21.443], [5.562, 3.063, 21.732], [0.314, 9.429, 21.443], [9.064, 4.502, 23.258], [7.316, 0.398, 22.836], [7.313, 1.652, 21.255], [10.117, 6.818, 15.288], [0.315, 0.397, 22.837], [5.57, 9.751, 23.258], [2.065, 4.5, 23.26], [4.762, 2.018, 15.688], [5.697, 0.66, 18.843], [7.318, 9.431, 21.439], [4.109, 7.727, 17.242], [7.624, 5.945, 19.316], [7.202, 4.192, 18.2], [5.56, 1.694, 23.209], [6.779, 6.551, 14.39], [2.063, 6.942, 23.198], [0.18, 6.961, 19.054], [5.565, 6.945, 23.2], [3.814, 5.65, 22.828], [5.07, 4.192, 18.079], [3.812, 4.177, 21.44], [9.063, 9.749, 23.261], [9.067, 1.692, 23.209], [7.268, 2.29, 12.388], [8.916, 7.912, 19.595], [1.174, 5.698, 15.801], [2.062, 1.69, 23.211], [8.437, 1.352, 15.278], [5.562, 4.504, 23.254], [4.912, 9.547, 18.011], [5.249, 8.386, 19.517], [3.14, 5.966, 15.228], [2.063, 3.06, 21.735], [0.315, 6.902, 21.245], [3.815, 6.903, 21.245], [2.068, 9.748, 23.256], [5.402, 2.921, 19.626], [9.067, 6.943, 23.202], [8.628, 2.382, 16.926], [2.026, 7.673, 19.526], [0.315, 1.65, 21.253], [2.009, 3.167, 19.641], [10.291, 8.352, 17.568], [9.063, 3.062, 21.734], [3.838, 6.803, 19.142], [3.812, 1.651, 21.253], [5.568, 8.314, 21.726], [5.564, 5.731, 19.355], [3.817, 0.397, 22.836], [3.82, 9.43, 21.442], [9.19, 2.729, 19.608], [7.598, 1.918, 18.784], [0.315, 4.177, 21.443], [3.058, 0.354, 18.828], [0.128, 8.48, 15.818], [4.769, 2.757, 12.428], [-0.107, 1.464, 14.287], [0.538, 10.526, 13.468], [8.06, 4.916, 15.891], [2.927, 10.079, 14.616], [2.25, 0.362, 13.073], [4.266, 1.533, 19.502], [0.346, 4.06, 15.089], [2.876, 2.494, 14.79], [3.361, 1.789, 13.136], [8.922, 9.648, 15.741], [3.236, 0.284, 16.328], [1.781, 7.706, 16.301], [1.138, 2.728, 14.372], [7.68, 2.996, 14.263], [3.872, 8.574, 14.786], [1.146, 1.946, 17.406], [6.418, 9.221, 14.443]]}, "run_times": ["melt and quench of 2 cells with the learned potential PET-MAD, 64 runs (164 atoms): 2,962 to 7,570 s each on 4 vCPUs (AMD EPYC).", "r²SCAN relaxation, 128 runs (164 atoms): 256 to 1,338 s each on 16 vCPUs (AMD EPYC, Intel Xeon).", "HSE06 single point, 4 runs (164 atoms): 573 to 1,251 s each on 16 vCPUs (AMD EPYC, Intel Xeon)."]}